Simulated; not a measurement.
{"material": "Cr on CdZnTe₂(110)", "family": "semiconductors under one contact", "design": {"semiconductor": "CdZnTe2", "face": "(110)", "contact": "Cr"}, "name": "Cr on CdZnTe₂(110)", "semiconductor": "CdZnTe2", "semiconductor_face": "(110)", "contact": "Cr", "contact_structure": "bcc", "contact_space_group": "Im-3m", "spin": "none, so any magnetic order is left out", "terminating_element": null, "segregated_element": null, "method": "Periodic cells of alternating semiconductor and contact, each with two interfaces and its own orientation of the contact, which takes the strain. The learned potential PET-MAD chose each cell's endings and arrangement. Our DFT code then relaxed all but the semiconductor's middle in r²SCAN (PAW, 480 eV). A barrier joins r²SCAN's Fermi level to the bulk's HSE06 band edges through the electrostatic potential in that middle, with spin–orbit coupling in the valence edge. It and the interface energy are means of the cell's two interfaces. The interface energy is against the bulk semiconductor and the strained contact, whose strain energy is the learned potential's, at the chemical potentials given, which are in the middle of any range that is left free, and against the pure element for any added atoms. That with no reservoir has each cell at the potentials that favour it least, of those that the two crystals allow with the difference between the two mixed elements held as given. A relaxation has settled once its forces are under 0.12 eV/Å and the next step promises under 0.03 eV, or once they are under 0.35 eV/Å and two steps have gained under 0.03 eV.", "check_against_measurements": {"summary": "The calculated electron barriers were compared with 84 published values, for cleanly laid metals and a few silicides on 16 semiconductors, and their difference between two semiconductors under one contact was 0.42 eV off (root mean square), or 0.38 eV without two partly finished cases. Diamond, SiC, GaN and ZnO were then set aside, as their barriers had been 0.6 to 1.2 eV off in separate checks of changing the contact, and on the other eleven it was 0.30 eV off, against 0.58 eV for predicting none, with barriers that were 0.16 eV too low on average, and nearly 0.4 eV on ZnS, ZnTe and CdTe. The difference between two contacts on one III–V crystal was worse than predicting none, and so was that between two nitrides or other such compounds on Si or Ge. On Ge, counting a later comparison, six of the seven contacts that were calculated under 0.35 eV measure 0.49 to 0.60. The ordered alloys, InAs, GaSb, AlSb, AlP, BP, BAs, BeTe, CdSe, the polar faces of CdS, compound contacts on any of these but Si and Ge, hole barriers, interface energies and the effect of changing the face are unchecked.", "properties": {"electron barrier": {"bar": "missed, with an error in a change of 0.42 eV, against a bar of 0.40 and 1.50 for predicting no change, once two partly finished cases are counted", "least_change_taken_as_resolved": "0.45 eV"}}, "failed": {"a barrier's change between two contacts on one III–V crystal": "an error in a change of 0.22 eV, against a bar of 0.40 and 0.17 for predicting no change", "a barrier's change between two nitrides or other such compounds on Si or Ge": "an error in a change of 0.36 eV, against a bar of 0.40 and 0.26 for predicting no change"}}, "notes": ["every interface is clean and at 0 K; the search lets the outer 3 to 4 Å of each crystal mix, which for a reactive metal can take up most or all of the contact, as that may be only 11 Å thick", "the search is short and can miss the lowest arrangement, and the barriers have no image lowering or band bending", "the k-mesh is shifted to leave out the zone's centre, so states at a band's very edge aren't sampled; a negative barrier means that the Fermi level lies in the band, and its size is rough", "VASP supplied the band edges' small steps from the k-mesh to the true extrema, and the spin–orbit shift", "the two mixed elements' chemical potentials differ as the energies of formation of CdTe and ZnTe do, or as nearly as the contact allows", "CdZnTe₂ is an ordered crystal, which stands for the alloy with equal parts", "a parent compound's calculated gap is 0.2 to 0.4 eV too narrow, so this crystal's is probably narrower than the real alloy's"], "caution": "Some of these results are doubtful; see the notes after them.", "electron_barrier_eV": 0.47, "hole_barrier_eV": 1.01, "hse06_band_gap_eV": 1.48, "interface_energy_J_per_m2": 2.01, "interface_energy_with_no_reservoir_J_per_m2": 2.3, "values_are": "means over the cells", "cells_without_a_result": 0, "barrier_standard_error_eV": 0.14, "barrier_standard_error_is": "from these cells' scatter", "chemical_potentials_against_the_elements_eV": {"Cd": -0.56, "Zn": -0.56, "Te": -0.56, "Cr": 0.0}, "cells": [{"contact_face": "(310)", "contact_strains_percent": [0.2, -0.1], "area_angstrom2": 114.0, "formula": "Cd24Cr122Te56Zn28", "electron_barrier_eV": 0.85, "hole_barrier_eV": 0.62, "interface_energy_J_per_m2": 2.11, "rough_electron_barriers_at_the_semiconductors_upper_and_lower_faces_from_the_field_in_its_middle_eV": [0.61, 1.1], "k_mesh": [4, 2, 1], "largest_force_eV_per_angstrom": 0.099, "relaxation_settled": true, "thickest_mixed_layer_angstrom": 0.0, "contact_atoms": 122, "contact_atoms_over_3.6_angstrom_from_the_semiconductors": 69, "structure_from_the_learned_potential": {"lattice_angstrom": [[-8.936, 0.0, 0.0], [-4.468, -12.753, 0.0], [5.778, 5.181, 42.011]], "species": ["Cr", "Cr", "Cr", "Cr", "Cr", "Cr", "Cr", "Cr", "Cr", "Cr", "Cr", "Cr", "Cr", "Cr", "Cr", "Cr", "Cr", "Cr", "Cr", "Cr", "Cr", "Cr", "Cr", "Cr", "Cr", "Cr", "Cr", "Cr", "Cr", "Cr", "Cr", "Cr", "Cr", "Cr", "Cr", "Cd", "Zn", "Zn", "Zn", "Zn", "Te", "Te", "Te", "Te", "Te", "Te", "Te", "Te", "Te", "Te", "Te", "Te", "Cd", "Cd", "Cd", "Cd", "Zn", "Te", "Zn", "Te", "Zn", "Te", "Zn", "Te", "Te", "Cd", "Te", "Cd", "Te", "Cd", "Te", "Cd", "Zn", "Te", "Zn", "Te", "Zn", "Te", "Zn", "Te", "Te", "Cd", "Te", "Cd", "Te", "Cd", "Te", "Cd", "Zn", "Te", "Zn", "Te", "Zn", "Te", "Zn", "Te", "Te", "Cd", "Te", "Cd", "Te", "Cd", "Te", "Cd", "Zn", "Te", "Zn", "Te", "Zn", "Te", "Zn", "Te", "Te", "Cd", "Te", "Cd", "Te", "Cd", "Te", "Cd", "Zn", "Zn", "Te", "Te", "Zn", "Te", "Zn", "Te", "Cd", "Cd", "Te", "Cd", "Te", "Te", "Te", "Zn", "Te", "Te", "Te", "Te", "Zn", "Zn", "Zn", "Cr", "Cr", "Cr", "Cr", "Cr", "Cr", "Cr", "Cr", "Cr", "Cr", "Cr", "Cr", "Cr", "Cr", "Cr", "Cr", "Cr", "Cr", "Cr", "Cr", "Cr", "Cr", "Cr", "Cr", "Cr", "Cr", "Cr", "Cr", "Cr", "Cr", "Cr", "Cr", "Cr", "Cr", "Cr", "Cr", "Cr", "Cr", "Cr", "Cr", "Cr", "Cr", "Cr", "Cr", "Cr", "Cr", "Cr", "Cr", "Cr", "Cr", "Cr", "Cr", "Cr", "Cr", "Cr", "Cr", "Cr", "Cr", "Cr", "Cr", "Cr", "Cr", "Cr", "Cr", "Cr", "Cr", "Cr", "Cr", "Cr", "Cr", "Cr", "Cr", "Cr", "Cr", "Cr", "Cr", "Cr", "Cr", "Cr", "Cr", "Cr", "Cr", "Cr", "Cr", "Cr", "Cr", "Cr"], "cartesian_positions_angstrom": [[-5.917, -10.357, -17.866], [-5.92, -4.7, -17.866], [-5.941, -1.864, -17.838], [-1.473, -0.441, -17.838], [-10.4, -11.763, -17.817], [-1.463, -3.292, -17.825], [-5.925, -7.527, -17.793], [-10.414, -6.116, -17.788], [-10.417, -8.936, -17.781], [-3.246, -1.835, -16.925], [-7.713, -0.47, -16.922], [-7.683, -8.953, -16.936], [-7.685, -6.102, -16.938], [-3.232, -7.524, -16.87], [-7.708, -11.763, -16.869], [-7.707, -3.294, -16.871], [-12.215, -10.386, -16.856], [-3.281, -4.676, -16.861], [-9.536, -4.76, -16.119], [-9.544, -10.288, -16.11], [-4.985, -8.981, -16.062], [-5.038, -11.828, -16.053], [-4.991, -6.07, -16.058], [-5.037, -3.233, -16.051], [-9.457, -7.523, -16.045], [-5.091, -0.377, -16.013], [-9.56, -1.925, -16.008], [-6.691, -10.349, -15.278], [-6.688, -4.695, -15.271], [-6.746, -1.803, -15.226], [-2.268, -0.502, -15.223], [-11.238, -11.796, -15.126], [-2.301, -3.264, -15.124], [-2.127, -6.042, -15.032], [-11.054, -9.018, -15.021], [-7.002, -7.533, -14.65], [-8.681, -11.608, -14.113], [-8.672, -3.462, -14.104], [-4.358, -10.414, -14.012], [-4.377, -4.645, -13.992], [-4.124, -7.529, -13.957], [-4.285, -1.734, -13.874], [-8.752, -0.579, -13.86], [-9.585, -7.521, -13.446], [-11.0, -10.66, -12.73], [-2.065, -4.39, -12.731], [-6.823, -10.43, -12.646], [-6.841, -4.691, -12.592], [-4.477, -7.67, -10.15], [-4.487, -1.296, -10.168], [-8.929, -1.346, -10.154], [-8.941, -7.674, -9.977], [-6.691, -2.984, -9.933], [-6.702, -9.258, -9.686], [-11.188, -9.253, -9.686], [-2.26, -2.88, -9.742], [-8.926, -6.338, -7.769], [-11.18, -11.314, -7.815], [-4.484, -6.396, -7.846], [-6.698, -11.322, -7.817], [-4.476, -0.048, -7.86], [-6.692, -4.877, -7.845], [-8.932, -0.063, -7.866], [-2.252, -4.903, -7.818], [-8.936, -7.841, -5.585], [-11.169, -9.564, -5.585], [-4.468, -7.841, -5.585], [-6.702, -9.564, -5.585], [-4.468, -1.464, -5.585], [-6.702, -3.188, -5.585], [-8.936, -1.464, -5.585], [-2.234, -3.188, -5.585], [-8.936, -6.376, -3.351], [-11.169, -11.288, -3.351], [-4.468, -6.376, -3.351], [-6.702, -11.288, -3.351], [-4.468, 0.0, -3.351], [-6.702, -4.912, -3.351], [-8.936, 0.0, -3.351], [-2.234, -4.912, -3.351], [-8.936, -7.841, -1.117], [-11.169, -9.564, -1.117], [-4.468, -7.841, -1.117], [-6.702, -9.564, -1.117], [-4.468, -1.464, -1.117], [-6.702, -3.188, -1.117], [-8.936, -1.464, -1.117], [-2.234, -3.188, -1.117], [-8.936, -6.376, 1.117], [-11.169, -11.288, 1.117], [-4.468, -6.376, 1.117], [-6.702, -11.288, 1.117], [-4.468, 0.0, 1.117], [-6.702, -4.912, 1.117], [-8.936, 0.0, 1.117], [-2.234, -4.912, 1.117], [-8.936, -7.841, 3.351], [-11.169, -9.564, 3.351], [-4.468, -7.841, 3.351], [-6.702, -9.564, 3.351], [-4.468, -1.464, 3.351], [-6.702, -3.188, 3.351], [-8.936, -1.464, 3.351], [-2.234, -3.188, 3.351], [-8.936, -6.376, 5.585], [-11.169, -11.288, 5.585], [-4.468, -6.376, 5.585], [-6.702, -11.288, 5.585], [-4.468, 0.0, 5.585], [-6.702, -4.912, 5.585], [-8.936, 0.0, 5.585], [-2.234, -4.912, 5.585], [-8.975, -7.86, 7.799], [-11.176, -9.657, 7.881], [-4.427, -7.829, 7.868], [-6.691, -9.484, 7.741], [-4.458, -1.427, 7.83], [-6.676, -3.139, 7.728], [-8.926, -1.444, 7.859], [-2.234, -3.171, 7.786], [-13.297, -12.52, 9.949], [-9.039, -12.576, 9.976], [-6.687, -5.006, 9.908], [-6.705, -11.247, 9.936], [-8.922, -6.424, 10.024], [-2.204, -4.946, 10.031], [-4.422, -6.436, 10.158], [-11.157, -11.059, 10.287], [-6.86, -2.712, 11.412], [-2.174, -2.931, 11.966], [-4.527, -1.438, 12.139], [-6.7, -9.579, 12.143], [-8.936, -7.842, 12.342], [-8.986, -1.123, 12.368], [-4.593, -7.767, 12.684], [-7.052, -6.861, 14.008], [-7.077, -11.931, 14.012], [-2.709, -5.115, 14.036], [-7.1, -3.932, 14.044], [-11.684, -10.826, 14.051], [-4.638, -0.998, 14.964], [-9.117, -2.32, 15.064], [-9.093, -8.044, 15.103], [-4.648, -12.41, 15.163], [-4.645, -6.644, 15.194], [-4.776, -9.376, 15.189], [-9.204, -5.134, 15.327], [-9.21, -10.882, 15.333], [-4.634, -3.767, 15.334], [-6.339, -5.301, 16.085], [-1.999, -0.875, 16.118], [-6.347, -10.74, 16.14], [-6.478, -2.39, 16.162], [-10.901, -12.242, 16.159], [-6.425, -8.065, 16.192], [-10.932, -6.557, 16.189], [-10.928, -9.445, 16.192], [-1.965, -3.771, 16.193], [-8.196, -0.881, 16.917], [-3.724, -8.0, 16.942], [-3.735, -2.368, 16.953], [-8.229, -12.264, 16.954], [-12.666, -10.832, 16.952], [-8.182, -6.587, 16.969], [-8.184, -9.46, 16.994], [-8.207, -3.776, 16.98], [-3.741, -5.176, 17.031], [-1.047, -2.336, 17.835], [-9.984, -8.003, 17.856], [-5.522, -0.929, 17.846], [-5.532, -12.272, 17.85], [-5.543, -3.749, 17.901], [-9.999, -5.189, 17.914], [-5.509, -6.608, 17.912], [-10.005, -10.832, 17.924], [-5.511, -9.423, 17.92], [-11.777, -9.424, 18.815], [-7.316, -8.014, 18.817], [-2.837, -6.596, 18.822], [-11.781, -12.261, 18.791], [-7.31, -10.855, 18.784], [-7.316, -2.347, 18.804], [-2.852, -0.928, 18.786], [-7.306, -5.18, 18.765], [-2.847, -3.758, 18.817], [-4.626, -10.846, 19.688], [-9.093, -9.43, 19.694], [-4.62, -8.014, 19.686], [-9.088, -0.93, 19.657], [-9.097, -12.266, 19.689], [-9.09, -3.76, 19.684], [-4.627, -2.339, 19.684], [-9.091, -6.6, 19.693], [-4.635, -5.18, 19.716], [-6.411, -12.27, 20.568], [-10.883, -10.844, 20.601], [-6.417, -9.431, 20.607], [-1.94, -2.343, 20.565], [-6.414, -0.928, 20.578], [-1.942, -5.178, 20.594], [-6.412, -3.758, 20.597], [-10.882, -8.012, 20.591], [-6.415, -6.6, 20.606], [-3.736, -0.93, 21.5], [-12.664, -12.265, 21.482], [-8.199, -10.85, 21.486], [-3.735, -3.758, 21.513], [-8.202, -2.346, 21.503], [-3.735, -6.595, 21.502], [-8.19, -5.179, 21.48], [-3.734, -9.428, 21.497], [-8.202, -8.018, 21.497], [-5.523, -2.345, 22.406], [-1.043, -0.928, 22.371], [-9.992, -12.265, 22.409], [-5.525, -5.178, 22.418], [-9.979, -3.761, 22.382], [-5.521, -8.014, 22.391], [-9.99, -6.594, 22.402], [-5.523, -10.852, 22.396], [-9.989, -9.432, 22.392], [-7.301, -3.763, 23.3], [-2.821, -2.345, 23.27], [-7.301, -0.929, 23.297], [-7.308, -6.598, 23.302], [-2.821, -5.175, 23.284], [-7.315, -9.439, 23.307], [-2.846, -8.007, 23.306], [-7.288, -12.27, 23.273], [-11.777, -10.848, 23.3]]}, "structure_relaxed_in_r2scan": {"lattice_angstrom": [[-8.936, 0.0, 0.0], [-4.468, -12.753, 0.0], [5.758, 5.186, 42.157]], "species": ["Cr", "Cr", "Cr", "Cr", "Cr", "Cr", "Cr", "Cr", "Cr", "Cr", "Cr", "Cr", "Cr", "Cr", "Cr", "Cr", "Cr", "Cr", "Cr", "Cr", "Cr", "Cr", "Cr", "Cr", "Cr", "Cr", "Cr", "Cr", "Cr", "Cr", "Cr", "Cr", "Cr", "Cr", "Cr", "Cd", "Zn", "Zn", "Zn", "Zn", "Te", "Te", "Te", "Te", "Te", "Te", "Te", "Te", "Te", "Te", "Te", "Te", "Cd", "Cd", "Cd", "Cd", "Zn", "Te", "Zn", "Te", "Zn", "Te", "Zn", "Te", "Te", "Cd", "Te", "Cd", "Te", "Cd", "Te", "Cd", "Zn", "Te", "Zn", "Te", "Zn", "Te", "Zn", "Te", "Te", "Cd", "Te", "Cd", "Te", "Cd", "Te", "Cd", "Zn", "Te", "Zn", "Te", "Zn", "Te", "Zn", "Te", "Te", "Cd", "Te", "Cd", "Te", "Cd", "Te", "Cd", "Zn", "Te", "Zn", "Te", "Zn", "Te", "Zn", "Te", "Te", "Cd", "Te", "Cd", "Te", "Cd", "Te", "Cd", "Zn", "Zn", "Te", "Te", "Zn", "Te", "Zn", "Te", "Cd", "Cd", "Te", "Cd", "Te", "Te", "Te", "Zn", "Te", "Te", "Te", "Te", "Zn", "Zn", "Zn", "Cr", "Cr", "Cr", "Cr", "Cr", "Cr", "Cr", "Cr", "Cr", "Cr", "Cr", "Cr", "Cr", "Cr", "Cr", "Cr", "Cr", "Cr", "Cr", "Cr", "Cr", "Cr", "Cr", "Cr", "Cr", "Cr", "Cr", "Cr", "Cr", "Cr", "Cr", "Cr", "Cr", "Cr", "Cr", "Cr", "Cr", "Cr", "Cr", "Cr", "Cr", "Cr", "Cr", "Cr", "Cr", "Cr", "Cr", "Cr", "Cr", "Cr", "Cr", "Cr", "Cr", "Cr", "Cr", "Cr", "Cr", "Cr", "Cr", "Cr", "Cr", "Cr", "Cr", "Cr", "Cr", "Cr", "Cr", "Cr", "Cr", "Cr", "Cr", "Cr", "Cr", "Cr", "Cr", "Cr", "Cr", "Cr", "Cr", "Cr", "Cr", "Cr", "Cr", "Cr", "Cr", "Cr", "Cr"], "cartesian_positions_angstrom": [[-5.882, -10.34, -17.942], [-5.883, -4.661, -17.935], [-5.9, -1.83, -17.919], [-1.43, -0.42, -17.919], [-10.362, -11.729, -17.906], [-1.425, -3.271, -17.91], [-5.883, -7.504, -17.876], [-10.378, -6.094, -17.878], [-10.375, -8.908, -17.88], [-3.22, -1.8, -16.975], [-7.686, -0.452, -16.985], [-7.663, -8.938, -17.034], [-7.666, -6.069, -17.03], [-3.176, -7.502, -16.908], [-7.677, -11.739, -16.943], [-7.675, -3.264, -16.941], [-12.178, -10.357, -16.944], [-3.243, -4.648, -16.941], [-9.491, -4.756, -16.198], [-9.488, -10.259, -16.192], [-5.01, -8.947, -16.163], [-5.029, -11.809, -16.148], [-5.01, -6.052, -16.157], [-5.031, -3.198, -16.139], [-9.394, -7.506, -16.133], [-5.079, -0.366, -16.125], [-9.552, -1.894, -16.113], [-6.729, -10.318, -15.328], [-6.729, -4.687, -15.321], [-6.824, -1.801, -15.332], [-2.345, -0.454, -15.324], [-11.311, -11.77, -15.264], [-2.376, -3.232, -15.257], [-2.16, -6.023, -15.169], [-11.103, -8.962, -15.182], [-7.021, -7.508, -14.719], [-8.754, -11.618, -14.167], [-8.758, -3.414, -14.158], [-4.347, -10.362, -14.14], [-4.36, -4.638, -14.12], [-4.192, -7.501, -14.002], [-4.315, -1.713, -13.958], [-8.777, -0.543, -13.957], [-9.641, -7.495, -13.57], [-10.944, -10.631, -12.848], [-2.03, -4.341, -12.813], [-6.797, -10.486, -12.736], [-6.836, -4.605, -12.709], [-4.454, -7.686, -10.148], [-4.494, -1.298, -10.17], [-8.95, -1.333, -10.166], [-8.918, -7.678, -10.026], [-6.713, -2.931, -9.831], [-6.684, -9.266, -9.702], [-11.16, -9.239, -9.646], [-2.269, -2.887, -9.76], [-8.925, -6.357, -7.792], [-11.179, -11.322, -7.816], [-4.466, -6.411, -7.853], [-6.701, -11.316, -7.823], [-4.472, -0.054, -7.864], [-6.684, -4.897, -7.839], [-8.944, -0.065, -7.871], [-2.243, -4.904, -7.832], [-8.936, -7.841, -5.585], [-11.169, -9.564, -5.585], [-4.468, -7.841, -5.585], [-6.702, -9.564, -5.585], [-4.468, -1.464, -5.585], [-6.702, -3.188, -5.585], [-8.936, -1.464, -5.585], [-2.234, -3.188, -5.585], [-8.936, -6.376, -3.351], [-11.169, -11.288, -3.351], [-4.468, -6.376, -3.351], [-6.702, -11.288, -3.351], [-4.468, 0.0, -3.351], [-6.702, -4.912, -3.351], [-8.936, 0.0, -3.351], [-2.234, -4.912, -3.351], [-8.936, -7.841, -1.117], [-11.169, -9.564, -1.117], [-4.468, -7.841, -1.117], [-6.702, -9.564, -1.117], [-4.468, -1.464, -1.117], [-6.702, -3.188, -1.117], [-8.936, -1.464, -1.117], [-2.234, -3.188, -1.117], [-8.936, -6.376, 1.117], [-11.169, -11.288, 1.117], [-4.468, -6.376, 1.117], [-6.702, -11.288, 1.117], [-4.468, 0.0, 1.117], [-6.702, -4.912, 1.117], [-8.936, 0.0, 1.117], [-2.234, -4.912, 1.117], [-8.936, -7.841, 3.351], [-11.169, -9.564, 3.351], [-4.468, -7.841, 3.351], [-6.702, -9.564, 3.351], [-4.468, -1.464, 3.351], [-6.702, -3.188, 3.351], [-8.936, -1.464, 3.351], [-2.234, -3.188, 3.351], [-8.936, -6.376, 5.585], [-11.169, -11.288, 5.585], [-4.468, -6.376, 5.585], [-6.702, -11.288, 5.585], [-4.468, 0.0, 5.585], [-6.702, -4.912, 5.585], [-8.936, 0.0, 5.585], [-2.234, -4.912, 5.585], [-8.989, -7.862, 7.808], [-11.188, -9.661, 7.878], [-4.438, -7.844, 7.874], [-6.708, -9.486, 7.751], [-4.47, -1.433, 7.835], [-6.685, -3.158, 7.749], [-8.939, -1.458, 7.84], [-2.252, -3.18, 7.795], [-13.315, -12.55, 9.951], [-9.074, -12.576, 9.991], [-6.681, -5.048, 9.923], [-6.729, -11.249, 9.947], [-8.935, -6.432, 10.053], [-2.234, -4.984, 10.021], [-4.433, -6.485, 10.2], [-11.189, -11.063, 10.265], [-6.855, -2.74, 11.381], [-2.26, -2.926, 11.9], [-4.574, -1.406, 12.163], [-6.852, -9.541, 12.121], [-8.978, -7.73, 12.452], [-9.012, -1.24, 12.242], [-4.721, -7.789, 12.831], [-7.05, -6.726, 14.114], [-6.984, -11.914, 14.06], [-2.643, -5.091, 14.086], [-7.025, -3.855, 14.117], [-11.52, -10.823, 14.098], [-4.576, -0.97, 15.034], [-9.058, -2.216, 15.112], [-9.061, -8.02, 15.195], [-4.518, -12.238, 15.411], [-4.631, -6.606, 15.343], [-4.594, -9.397, 15.401], [-9.11, -5.072, 15.447], [-9.065, -10.863, 15.463], [-4.521, -3.734, 15.467], [-6.32, -5.248, 16.207], [-2.006, -0.839, 16.275], [-6.322, -10.718, 16.254], [-6.436, -2.359, 16.31], [-10.862, -12.223, 16.278], [-6.406, -8.018, 16.287], [-10.902, -6.498, 16.301], [-10.892, -9.45, 16.306], [-1.927, -3.726, 16.267], [-8.202, -0.865, 17.099], [-3.743, -7.985, 17.05], [-3.738, -2.313, 17.096], [-8.221, -12.231, 17.089], [-12.668, -10.82, 17.078], [-8.196, -6.552, 17.083], [-8.202, -9.427, 17.116], [-8.214, -3.735, 17.091], [-3.739, -5.136, 17.1], [-1.052, -2.294, 17.96], [-10.003, -7.968, 17.972], [-5.52, -0.911, 17.98], [-5.544, -12.237, 17.998], [-5.546, -3.721, 18.01], [-10.024, -5.15, 18.02], [-5.532, -6.589, 18.012], [-10.028, -10.809, 18.031], [-5.53, -9.382, 18.03], [-11.777, -9.394, 18.925], [-7.323, -7.977, 18.912], [-2.847, -6.562, 18.92], [-11.79, -12.237, 18.911], [-7.322, -10.811, 18.887], [-7.32, -2.317, 18.934], [-2.852, -0.889, 18.925], [-7.324, -5.148, 18.87], [-2.854, -3.719, 18.908], [-4.629, -10.818, 19.781], [-9.099, -9.397, 19.795], [-4.63, -7.978, 19.79], [-9.098, -0.898, 19.785], [-9.096, -12.234, 19.785], [-9.092, -3.728, 19.766], [-4.631, -2.311, 19.791], [-9.098, -6.569, 19.783], [-4.636, -5.145, 19.782], [-6.412, -12.239, 20.68], [-10.887, -10.809, 20.702], [-6.418, -9.398, 20.69], [-1.938, -2.312, 20.655], [-6.41, -0.896, 20.674], [-1.948, -5.145, 20.692], [-6.414, -3.726, 20.685], [-10.879, -7.978, 20.67], [-6.417, -6.57, 20.684], [-3.736, -0.899, 21.598], [-12.666, -12.234, 21.574], [-8.204, -10.812, 21.568], [-3.735, -3.73, 21.583], [-8.202, -2.313, 21.598], [-3.74, -6.566, 21.58], [-8.194, -5.149, 21.561], [-3.738, -9.398, 21.578], [-8.206, -7.982, 21.58], [-5.523, -2.318, 22.494], [-1.04, -0.898, 22.458], [-9.986, -12.24, 22.487], [-5.516, -5.146, 22.488], [-9.969, -3.727, 22.452], [-5.531, -7.981, 22.482], [-9.988, -6.563, 22.48], [-5.519, -10.818, 22.484], [-9.995, -9.404, 22.483], [-7.284, -3.731, 23.364], [-2.815, -2.317, 23.344], [-7.282, -0.899, 23.359], [-7.298, -6.565, 23.366], [-2.818, -5.139, 23.359], [-7.309, -9.417, 23.367], [-2.836, -7.967, 23.356], [-7.284, -12.247, 23.354], [-11.766, -10.818, 23.373]]}}, {"contact_face": "(110)", "contact_strains_percent": [-2.4, -3.3], "area_angstrom2": 85.5, "formula": "Cd18Cr112Te43Zn19", "electron_barrier_eV": 0.27, "hole_barrier_eV": 1.21, "interface_energy_J_per_m2": 2.13, "rough_electron_barriers_at_the_semiconductors_upper_and_lower_faces_from_the_field_in_its_middle_eV": [0.52, 0.02], "k_mesh": [4, 2, 1], "largest_force_eV_per_angstrom": 0.12, "relaxation_settled": true, "thickest_mixed_layer_angstrom": 0.0, "contact_atoms": 112, "contact_atoms_over_3.6_angstrom_from_the_semiconductors": 80, "structure_from_the_learned_potential": {"lattice_angstrom": [[4.468, 6.376, 0.0], [-8.936, 6.376, 0.0], [0.271, -2.085, 44.163]], "species": ["Cr", "Cr", "Cr", "Cr", "Cr", "Cr", "Cr", "Cr", "Cr", "Cr", "Cr", "Cr", "Cr", "Cr", "Cr", "Cr", "Cr", "Cr", "Cr", "Cr", "Cr", "Cr", "Cr", "Cr", "Cr", "Cr", "Cr", "Cr", "Cr", "Cr", "Cr", "Cr", "Te", "Zn", "Zn", "Te", "Zn", "Te", "Te", "Te", "Te", "Te", "Te", "Cd", "Cd", "Cd", "Zn", "Te", "Zn", "Te", "Zn", "Te", "Te", "Cd", "Te", "Cd", "Te", "Cd", "Zn", "Te", "Zn", "Te", "Zn", "Te", "Te", "Cd", "Te", "Cd", "Te", "Cd", "Zn", "Te", "Zn", "Te", "Zn", "Te", "Te", "Cd", "Te", "Cd", "Te", "Cd", "Zn", "Te", "Zn", "Te", "Zn", "Te", "Te", "Cd", "Te", "Cd", "Te", "Cd", "Zn", "Zn", "Te", "Te", "Zn", "Te", "Cd", "Cd", "Cd", "Te", "Te", "Zn", "Te", "Te", "Te", "Te", "Te", "Te", "Cr", "Cr", "Cr", "Cr", "Cr", "Cr", "Cr", "Cr", "Cr", "Cr", "Cr", "Cr", "Cr", "Cr", "Cr", "Cr", "Cr", "Cr", "Cr", "Cr", "Cr", "Cr", "Cr", "Cr", "Cr", "Cr", "Cr", "Cr", "Cr", "Cr", "Cr", "Cr", "Cr", "Cr", "Cr", "Cr", "Cr", "Cr", "Cr", "Cr", "Cr", "Cr", "Cr", "Cr", "Cr", "Cr", "Cr", "Cr", "Cr", "Cr", "Cr", "Cr", "Cr", "Cr", "Cr", "Cr", "Cr", "Cr", "Cr", "Cr", "Cr", "Cr", "Cr", "Cr", "Cr", "Cr", "Cr", "Cr", "Cr", "Cr", "Cr", "Cr", "Cr", "Cr", "Cr", "Cr", "Cr", "Cr", "Cr", "Cr"], "cartesian_positions_angstrom": [[-1.744, 4.47, -16.881], [-3.976, 6.068, -16.892], [2.715, 6.052, -16.817], [0.484, 2.871, -16.824], [0.498, 7.683, -16.836], [0.497, 5.28, -16.828], [-3.975, 10.848, -16.83], [-6.212, 7.665, -16.84], [-1.756, 9.248, -16.842], [-1.749, 2.068, -16.821], [-6.215, 5.27, -16.839], [-8.444, 6.868, -16.806], [-1.738, 6.876, -16.829], [-6.216, 10.04, -16.798], [-3.98, 8.466, -16.825], [-3.983, 3.676, -16.82], [-0.632, 6.081, -14.902], [-5.078, 4.49, -14.889], [-0.651, 3.711, -14.865], [-5.061, 11.632, -14.823], [-5.053, 6.817, -14.854], [-2.836, 5.278, -14.837], [-0.642, 1.249, -14.763], [1.574, 4.454, -14.734], [-2.88, 7.597, -14.826], [-7.293, 6.079, -14.771], [-2.866, 10.093, -14.774], [-2.858, 2.926, -14.793], [1.563, 6.891, -14.772], [-7.33, 8.446, -14.766], [-5.094, 9.226, -14.75], [-0.663, 8.502, -14.723], [2.562, 5.702, -12.679], [-1.545, 4.868, -12.711], [-3.942, 5.791, -12.677], [0.091, 2.645, -12.66], [-3.704, 11.27, -12.624], [-2.356, 8.763, -12.598], [-6.011, 7.629, -12.618], [0.814, 8.228, -12.576], [-4.412, 5.05, -10.087], [-0.156, 5.1, -10.074], [-4.344, 11.169, -9.962], [-2.266, 3.237, -9.908], [2.098, 3.384, -9.999], [-2.044, 9.617, -9.772], [-4.502, 6.42, -7.774], [-2.226, 7.795, -7.753], [-8.896, 6.381, -7.787], [-6.724, 7.886, -7.895], [-0.019, 6.353, -7.762], [2.235, 7.782, -7.846], [-4.468, 4.912, -5.585], [-2.234, 9.564, -5.585], [-4.468, 11.288, -5.585], [2.234, 3.188, -5.585], [0.0, 4.912, -5.585], [-2.234, 3.188, -5.585], [-4.468, 6.376, -3.351], [-2.234, 7.841, -3.351], [-8.936, 6.376, -3.351], [-6.702, 7.841, -3.351], [0.0, 6.376, -3.351], [2.234, 7.841, -3.351], [-4.468, 4.912, -1.117], [-2.234, 9.564, -1.117], [-4.468, 11.288, -1.117], [2.234, 3.188, -1.117], [0.0, 4.912, -1.117], [-2.234, 3.188, -1.117], [-4.468, 6.376, 1.117], [-2.234, 7.841, 1.117], [-8.936, 6.376, 1.117], [-6.702, 7.841, 1.117], [0.0, 6.376, 1.117], [2.234, 7.841, 1.117], [-4.468, 4.912, 3.351], [-2.234, 9.564, 3.351], [-4.468, 11.288, 3.351], [2.234, 3.188, 3.351], [0.0, 4.912, 3.351], [-2.234, 3.188, 3.351], [-4.468, 6.376, 5.585], [-2.234, 7.841, 5.585], [-8.936, 6.376, 5.585], [-6.702, 7.841, 5.585], [0.0, 6.376, 5.585], [2.234, 7.841, 5.585], [-4.467, 4.861, 7.768], [-2.3, 9.527, 7.847], [-4.476, 11.355, 7.874], [2.283, 3.176, 7.83], [0.018, 4.884, 7.759], [-2.201, 3.137, 7.84], [-0.041, 6.439, 9.902], [-0.014, 0.156, 10.099], [-6.6, 7.786, 10.11], [2.163, 7.919, 10.184], [-4.405, 6.151, 10.13], [-2.257, 7.886, 10.174], [-1.386, 10.396, 11.448], [-2.907, 4.026, 11.584], [2.126, 3.59, 11.849], [-0.251, 5.01, 12.07], [-4.2, 11.186, 12.145], [-4.04, 11.416, 14.861], [-5.945, 5.857, 14.87], [-3.952, 8.69, 14.904], [-3.332, 3.75, 14.998], [2.732, 6.563, 15.024], [-1.138, 6.978, 15.01], [0.83, 3.123, 15.048], [-2.589, 10.367, 16.928], [-4.799, 4.762, 16.949], [-0.304, 8.74, 16.964], [-2.529, 5.563, 16.972], [-4.848, 7.195, 16.971], [-2.557, 7.975, 16.984], [1.862, 4.789, 17.023], [-0.364, 1.602, 17.03], [-7.095, 6.395, 17.136], [4.065, 5.617, 17.173], [-4.856, 9.599, 17.146], [-0.352, 3.987, 17.19], [-7.027, 8.752, 17.225], [-0.313, 6.351, 17.284], [-2.528, 3.162, 17.289], [1.859, 7.188, 17.315], [-1.471, 9.574, 19.028], [-3.702, 6.377, 19.034], [-5.94, 5.577, 19.075], [-3.702, 8.774, 19.081], [-3.703, 3.991, 19.122], [-3.694, 11.154, 19.128], [-1.469, 7.181, 19.129], [0.769, 3.185, 19.172], [-8.176, 7.17, 19.173], [-5.92, 7.956, 19.151], [-5.936, 10.369, 19.176], [2.998, 6.376, 19.188], [-1.475, 4.792, 19.21], [-1.444, 2.395, 19.225], [0.771, 5.554, 19.228], [0.748, 7.987, 19.225], [-0.352, 3.985, 21.24], [1.882, 7.174, 21.238], [-0.358, 6.379, 21.221], [-2.592, 5.585, 21.179], [-2.588, 3.196, 21.221], [-0.358, 8.775, 21.178], [-2.588, 7.973, 21.154], [-4.815, 7.169, 21.154], [-4.822, 4.784, 21.154], [-2.58, 10.359, 21.154], [-4.812, 9.562, 21.184], [-7.048, 8.762, 21.215], [-7.05, 6.367, 21.185], [-4.814, 11.951, 21.214], [1.885, 4.776, 21.22], [-0.346, 1.592, 21.221], [-1.471, 4.785, 23.248], [0.762, 7.972, 23.247], [-1.474, 7.176, 23.226], [-3.706, 6.378, 23.216], [-3.707, 3.988, 23.226], [-1.472, 9.565, 23.215], [-3.702, 8.765, 23.218], [-5.935, 7.967, 23.234], [-5.937, 5.577, 23.217], [-3.702, 11.154, 23.236], [-5.934, 10.356, 23.25], [0.768, 3.184, 23.259], [-8.169, 7.168, 23.25], [3.0, 6.372, 23.258], [0.765, 5.578, 23.256], [-1.468, 2.39, 23.258], [-2.589, 5.586, 25.264], [-0.361, 8.764, 25.262], [-2.593, 7.971, 25.272], [-4.826, 7.172, 25.272], [-4.824, 4.785, 25.265], [-2.59, 10.361, 25.272], [-4.822, 9.56, 25.29], [-7.054, 8.762, 25.293], [-7.056, 6.373, 25.283], [-4.822, 11.948, 25.292], [1.882, 4.78, 25.292], [-0.348, 3.991, 25.281], [-0.352, 1.589, 25.292], [1.878, 7.168, 25.28], [-0.355, 6.379, 25.281], [-2.589, 3.188, 25.279]]}, "structure_relaxed_in_r2scan": {"lattice_angstrom": [[4.468, 6.376, 0.0], [-8.936, 6.376, 0.0], [0.289, -2.097, 44.151]], "species": ["Cr", "Cr", "Cr", "Cr", "Cr", "Cr", "Cr", "Cr", "Cr", "Cr", "Cr", "Cr", "Cr", "Cr", "Cr", "Cr", "Cr", "Cr", "Cr", "Cr", "Cr", "Cr", "Cr", "Cr", "Cr", "Cr", "Cr", "Cr", "Cr", "Cr", "Cr", "Cr", "Te", "Zn", "Zn", "Te", "Zn", "Te", "Te", "Te", "Te", "Te", "Te", "Cd", "Cd", "Cd", "Zn", "Te", "Zn", "Te", "Zn", "Te", "Te", "Cd", "Te", "Cd", "Te", "Cd", "Zn", "Te", "Zn", "Te", "Zn", "Te", "Te", "Cd", "Te", "Cd", "Te", "Cd", "Zn", "Te", "Zn", "Te", "Zn", "Te", "Te", "Cd", "Te", "Cd", "Te", "Cd", "Zn", "Te", "Zn", "Te", "Zn", "Te", "Te", "Cd", "Te", "Cd", "Te", "Cd", "Zn", "Zn", "Te", "Te", "Zn", "Te", "Cd", "Cd", "Cd", "Te", "Te", "Zn", "Te", "Te", "Te", "Te", "Te", "Te", "Cr", "Cr", "Cr", "Cr", "Cr", "Cr", "Cr", "Cr", "Cr", "Cr", "Cr", "Cr", "Cr", "Cr", "Cr", "Cr", "Cr", "Cr", "Cr", "Cr", "Cr", "Cr", "Cr", "Cr", "Cr", "Cr", "Cr", "Cr", "Cr", "Cr", "Cr", "Cr", "Cr", "Cr", "Cr", "Cr", "Cr", "Cr", "Cr", "Cr", "Cr", "Cr", "Cr", "Cr", "Cr", "Cr", "Cr", "Cr", "Cr", "Cr", "Cr", "Cr", "Cr", "Cr", "Cr", "Cr", "Cr", "Cr", "Cr", "Cr", "Cr", "Cr", "Cr", "Cr", "Cr", "Cr", "Cr", "Cr", "Cr", "Cr", "Cr", "Cr", "Cr", "Cr", "Cr", "Cr", "Cr", "Cr", "Cr", "Cr"], "cartesian_positions_angstrom": [[-1.755, 4.489, -16.884], [-3.974, 6.08, -16.887], [2.711, 6.06, -16.847], [0.469, 2.884, -16.851], [0.492, 7.694, -16.847], [0.488, 5.29, -16.839], [-3.969, 10.872, -16.854], [-6.21, 7.674, -16.85], [-1.763, 9.27, -16.84], [-1.756, 2.08, -16.83], [-6.216, 5.284, -16.845], [-8.436, 6.883, -16.816], [-1.745, 6.886, -16.838], [-6.222, 10.047, -16.801], [-3.98, 8.48, -16.833], [-3.988, 3.694, -16.825], [-0.628, 6.088, -14.902], [-5.085, 4.516, -14.878], [-0.653, 3.689, -14.881], [-5.091, 11.643, -14.842], [-5.063, 6.85, -14.882], [-2.837, 5.277, -14.819], [-0.65, 1.265, -14.837], [1.564, 4.463, -14.817], [-2.866, 7.63, -14.843], [-7.318, 6.079, -14.786], [-2.878, 10.117, -14.812], [-2.871, 2.938, -14.802], [1.578, 6.892, -14.77], [-7.343, 8.474, -14.748], [-5.102, 9.268, -14.797], [-0.666, 8.491, -14.764], [2.505, 5.54, -12.687], [-1.506, 4.887, -12.716], [-3.893, 5.831, -12.686], [-0.025, 2.536, -12.648], [-3.705, 11.354, -12.644], [-2.38, 8.82, -12.615], [-6.03, 7.623, -12.611], [0.823, 8.224, -12.603], [-4.395, 5.044, -10.084], [-0.118, 5.056, -10.071], [-4.328, 11.187, -9.947], [-2.252, 3.249, -9.882], [2.154, 3.321, -10.118], [-2.032, 9.627, -9.779], [-4.506, 6.405, -7.8], [-2.219, 7.789, -7.748], [-8.87, 6.38, -7.803], [-6.706, 7.903, -7.894], [-0.014, 6.339, -7.792], [2.244, 7.774, -7.825], [-4.468, 4.912, -5.585], [-2.234, 9.564, -5.585], [-4.468, 11.288, -5.585], [2.234, 3.188, -5.585], [0.0, 4.912, -5.585], [-2.234, 3.188, -5.585], [-4.468, 6.376, -3.351], [-2.234, 7.841, -3.351], [-8.936, 6.376, -3.351], [-6.702, 7.841, -3.351], [0.0, 6.376, -3.351], [2.234, 7.841, -3.351], [-4.468, 4.912, -1.117], [-2.234, 9.564, -1.117], [-4.468, 11.288, -1.117], [2.234, 3.188, -1.117], [0.0, 4.912, -1.117], [-2.234, 3.188, -1.117], [-4.468, 6.376, 1.117], [-2.234, 7.841, 1.117], [-8.936, 6.376, 1.117], [-6.702, 7.841, 1.117], [0.0, 6.376, 1.117], [2.234, 7.841, 1.117], [-4.468, 4.912, 3.351], [-2.234, 9.564, 3.351], [-4.468, 11.288, 3.351], [2.234, 3.188, 3.351], [0.0, 4.912, 3.351], [-2.234, 3.188, 3.351], [-4.468, 6.376, 5.585], [-2.234, 7.841, 5.585], [-8.936, 6.376, 5.585], [-6.702, 7.841, 5.585], [0.0, 6.376, 5.585], [2.234, 7.841, 5.585], [-4.478, 4.857, 7.756], [-2.322, 9.528, 7.868], [-4.493, 11.36, 7.862], [2.273, 3.163, 7.865], [0.008, 4.873, 7.743], [-2.213, 3.121, 7.875], [-0.056, 6.424, 9.892], [-0.074, 0.136, 10.121], [-6.641, 7.782, 10.141], [2.123, 7.929, 10.21], [-4.401, 6.252, 10.039], [-2.254, 7.903, 10.189], [-1.424, 10.505, 11.483], [-2.982, 4.091, 11.61], [2.097, 3.502, 12.031], [-0.296, 4.97, 12.017], [-4.237, 11.172, 12.121], [-4.026, 11.397, 14.892], [-5.94, 5.834, 14.871], [-3.93, 8.68, 14.909], [-3.349, 3.751, 14.973], [2.755, 6.552, 14.994], [-1.148, 6.995, 15.0], [0.869, 3.116, 15.014], [-2.587, 10.365, 16.959], [-4.782, 4.758, 16.972], [-0.315, 8.754, 16.97], [-2.545, 5.563, 16.97], [-4.83, 7.181, 17.005], [-2.551, 7.96, 17.014], [1.878, 4.774, 17.009], [-0.337, 1.596, 17.019], [-7.072, 6.374, 17.156], [4.075, 5.604, 17.196], [-4.83, 9.59, 17.161], [-0.341, 3.988, 17.187], [-7.033, 8.753, 17.221], [-0.292, 6.345, 17.266], [-2.523, 3.157, 17.268], [1.88, 7.179, 17.28], [-1.459, 9.568, 19.004], [-3.694, 6.37, 19.016], [-5.937, 5.581, 19.069], [-3.699, 8.775, 19.079], [-3.694, 3.986, 19.107], [-3.684, 11.148, 19.145], [-1.46, 7.173, 19.113], [0.777, 3.185, 19.132], [-8.175, 7.174, 19.159], [-5.91, 7.955, 19.159], [-5.935, 10.372, 19.162], [3.004, 6.377, 19.164], [-1.47, 4.791, 19.187], [-1.442, 2.386, 19.191], [0.785, 5.561, 19.195], [0.752, 7.987, 19.208], [-0.344, 3.983, 21.211], [1.89, 7.175, 21.21], [-0.352, 6.379, 21.204], [-2.583, 5.582, 21.156], [-2.584, 3.194, 21.204], [-0.35, 8.773, 21.158], [-2.579, 7.976, 21.134], [-4.807, 7.17, 21.14], [-4.816, 4.783, 21.135], [-2.571, 10.36, 21.143], [-4.806, 9.563, 21.183], [-7.041, 8.761, 21.191], [-7.043, 6.368, 21.182], [-4.803, 11.948, 21.193], [1.888, 4.776, 21.181], [-0.34, 1.596, 21.182], [-1.464, 4.785, 23.227], [0.766, 7.972, 23.23], [-1.464, 7.176, 23.209], [-3.697, 6.376, 23.209], [-3.702, 3.991, 23.212], [-1.464, 9.565, 23.209], [-3.694, 8.766, 23.2], [-5.923, 7.967, 23.222], [-5.927, 5.583, 23.198], [-3.692, 11.151, 23.224], [-5.928, 10.359, 23.227], [0.776, 3.184, 23.237], [-8.16, 7.166, 23.226], [3.008, 6.373, 23.234], [0.772, 5.58, 23.232], [-1.462, 2.392, 23.231], [-2.578, 5.588, 25.249], [-0.349, 8.766, 25.25], [-2.581, 7.973, 25.266], [-4.815, 7.172, 25.258], [-4.81, 4.782, 25.263], [-2.578, 10.364, 25.253], [-4.814, 9.557, 25.283], [-7.048, 8.761, 25.263], [-7.042, 6.37, 25.269], [-4.814, 11.949, 25.265], [1.89, 4.777, 25.275], [-0.343, 3.988, 25.261], [-0.343, 1.587, 25.275], [1.888, 7.171, 25.262], [-0.344, 6.376, 25.274], [-2.578, 3.187, 25.267]]}}, {"contact_face": "(110)", "contact_strains_percent": [6.2, 5.3], "area_angstrom2": 57.0, "formula": "Cd10Cr61Te26Zn11", "electron_barrier_eV": 0.23, "hole_barrier_eV": 1.25, "interface_energy_J_per_m2": 1.77, "rough_electron_barriers_at_the_semiconductors_upper_and_lower_faces_from_the_field_in_its_middle_eV": [0.07, 0.39], "k_mesh": [4, 4, 1], "largest_force_eV_per_angstrom": 0.033, "relaxation_settled": true, "thickest_mixed_layer_angstrom": 0.0, "contact_atoms": 61, "contact_atoms_over_3.6_angstrom_from_the_semiconductors": 37, "structure_from_the_learned_potential": {"lattice_angstrom": [[4.468, 6.376, 0.0], [-4.468, 6.376, 0.0], [-1.268, 3.552, 38.803]], "species": ["Cr", "Cr", "Cr", "Cr", "Cr", "Cr", "Cr", "Cr", "Cr", "Cr", "Cr", "Cr", "Cr", "Cr", "Cr", "Cr", "Cr", "Te", "Te", "Te", "Zn", "Te", "Te", "Te", "Cd", "Cd", "Zn", "Te", "Zn", "Te", "Te", "Cd", "Te", "Cd", "Zn", "Te", "Zn", "Te", "Te", "Cd", "Te", "Cd", "Zn", "Te", "Zn", "Te", "Te", "Cd", "Te", "Cd", "Zn", "Te", "Zn", "Te", "Te", "Cd", "Te", "Cd", "Te", "Te", "Zn", "Zn", "Te", "Te", "Cr", "Cr", "Cr", "Cr", "Cr", "Cr", "Cr", "Cr", "Cr", "Cr", "Cr", "Cr", "Cr", "Cr", "Cr", "Cr", "Cr", "Cr", "Cr", "Cr", "Cr", "Cr", "Cr", "Cr", "Cr", "Cr", "Cr", "Cr", "Cr", "Cr", "Cr", "Cr", "Cr", "Cr", "Cr", "Cr", "Cr", "Cr", "Cr", "Cr", "Cr", "Cr", "Cr", "Cr"], "cartesian_positions_angstrom": [[-0.865, 6.116, -16.69], [2.141, 6.102, -16.672], [-2.319, 8.241, -16.659], [0.665, 8.258, -16.663], [-0.85, 1.903, -16.65], [-3.804, 6.144, -16.633], [-0.884, 10.363, -16.62], [-2.289, 4.0, -16.602], [0.65, 3.96, -16.592], [3.609, 6.249, -14.874], [0.584, 6.101, -14.84], [-0.798, 8.122, -14.833], [-0.842, 4.094, -14.769], [2.185, 8.076, -14.694], [-2.266, 6.256, -14.686], [2.137, 3.953, -14.692], [0.655, 1.887, -14.638], [0.64, 10.397, -14.343], [2.131, 5.924, -12.785], [-0.972, 2.626, -12.622], [-0.709, 5.562, -12.596], [-2.106, 8.123, -12.608], [0.066, 11.363, -10.174], [-0.06, 5.046, -9.972], [-2.198, 9.76, -9.944], [-2.26, 3.336, -9.704], [-4.432, 6.255, -7.87], [-2.289, 7.879, -7.859], [-0.046, 6.478, -7.734], [2.271, 7.763, -7.781], [0.0, 11.288, -5.585], [2.234, 3.188, -5.585], [0.0, 4.912, -5.585], [2.234, 9.564, -5.585], [-4.468, 6.376, -3.351], [-2.234, 7.841, -3.351], [0.0, 6.376, -3.351], [2.234, 7.841, -3.351], [0.0, 11.288, -1.117], [2.234, 3.188, -1.117], [0.0, 4.912, -1.117], [2.234, 9.564, -1.117], [-4.468, 6.376, 1.117], [-2.234, 7.841, 1.117], [0.0, 6.376, 1.117], [2.234, 7.841, 1.117], [0.0, 11.288, 3.351], [2.234, 3.188, 3.351], [0.0, 4.912, 3.351], [2.234, 9.564, 3.351], [-4.468, 6.376, 5.585], [-2.234, 7.841, 5.585], [0.0, 6.376, 5.585], [2.234, 7.841, 5.585], [-0.081, 11.281, 7.85], [2.214, 3.146, 7.743], [0.095, 4.964, 7.791], [2.276, 9.658, 7.732], [2.052, 8.063, 10.251], [1.08, 2.072, 10.295], [3.818, 5.802, 10.33], [0.886, 5.273, 10.452], [-2.066, 5.286, 10.591], [-0.623, 9.601, 12.175], [-0.647, 1.187, 12.33], [-2.207, 7.378, 12.431], [-2.099, 3.299, 12.464], [2.348, 5.508, 12.527], [0.855, 3.422, 12.513], [0.89, 7.364, 12.511], [-0.53, 5.393, 12.614], [-3.627, 5.505, 12.616], [-0.626, 3.26, 14.342], [0.926, 9.661, 14.383], [-3.597, 7.578, 14.373], [-2.161, 9.666, 14.388], [2.361, 7.56, 14.388], [-0.624, 7.559, 14.396], [-0.627, 11.834, 14.406], [-2.114, 5.414, 14.441], [0.897, 5.422, 14.468], [-0.62, 9.683, 16.336], [-2.112, 7.551, 16.334], [-3.596, 5.436, 16.344], [2.36, 5.432, 16.344], [0.876, 3.285, 16.344], [-0.62, 1.186, 16.332], [0.866, 7.556, 16.345], [-0.621, 5.409, 16.341], [-2.119, 3.289, 16.34], [-2.106, 9.672, 18.27], [-3.603, 7.552, 18.293], [-0.619, 11.806, 18.279], [0.871, 5.423, 18.279], [-0.622, 3.298, 18.294], [2.363, 7.553, 18.291], [-0.622, 7.546, 18.268], [-2.112, 5.426, 18.278], [0.865, 9.675, 18.274], [0.865, 3.294, 20.225], [-0.626, 1.18, 20.23], [2.355, 5.424, 20.211], [-0.621, 5.433, 20.225], [-2.106, 3.302, 20.219], [0.876, 7.545, 20.226], [-2.115, 7.548, 20.221], [-3.593, 5.426, 20.225], [-0.625, 9.66, 20.214]]}, "structure_relaxed_in_r2scan": {"lattice_angstrom": [[4.468, 6.376, 0.0], [-4.468, 6.376, 0.0], [-1.274, 3.559, 38.657]], "species": ["Cr", "Cr", "Cr", "Cr", "Cr", "Cr", "Cr", "Cr", "Cr", "Cr", "Cr", "Cr", "Cr", "Cr", "Cr", "Cr", "Cr", "Te", "Te", "Te", "Zn", "Te", "Te", "Te", "Cd", "Cd", "Zn", "Te", "Zn", "Te", "Te", "Cd", "Te", "Cd", "Zn", "Te", "Zn", "Te", "Te", "Cd", "Te", "Cd", "Zn", "Te", "Zn", "Te", "Te", "Cd", "Te", "Cd", "Zn", "Te", "Zn", "Te", "Te", "Cd", "Te", "Cd", "Te", "Te", "Zn", "Zn", "Te", "Te", "Cr", "Cr", "Cr", "Cr", "Cr", "Cr", "Cr", "Cr", "Cr", "Cr", "Cr", "Cr", "Cr", "Cr", "Cr", "Cr", "Cr", "Cr", "Cr", "Cr", "Cr", "Cr", "Cr", "Cr", "Cr", "Cr", "Cr", "Cr", "Cr", "Cr", "Cr", "Cr", "Cr", "Cr", "Cr", "Cr", "Cr", "Cr", "Cr", "Cr", "Cr", "Cr", "Cr", "Cr"], "cartesian_positions_angstrom": [[-0.869, 6.155, -16.681], [2.131, 6.14, -16.685], [-2.307, 8.266, -16.666], [0.678, 8.294, -16.661], [-0.849, 1.921, -16.633], [-3.79, 6.162, -16.621], [-0.896, 10.399, -16.649], [-2.292, 4.028, -16.636], [0.672, 3.991, -16.586], [3.559, 6.247, -14.908], [0.614, 6.143, -14.88], [-0.849, 8.18, -14.853], [-0.763, 4.09, -14.809], [2.21, 8.155, -14.749], [-2.282, 6.279, -14.766], [2.114, 3.984, -14.771], [0.632, 1.93, -14.645], [0.638, 10.431, -14.415], [2.112, 5.93, -12.794], [-0.963, 2.654, -12.644], [-0.732, 5.59, -12.672], [-2.107, 8.094, -12.608], [0.06, 11.36, -10.173], [-0.054, 5.055, -9.983], [-2.212, 9.745, -9.995], [-2.249, 3.381, -9.649], [-4.419, 6.249, -7.889], [-2.28, 7.887, -7.855], [-0.048, 6.461, -7.76], [2.274, 7.758, -7.769], [0.0, 11.288, -5.585], [2.234, 3.188, -5.585], [0.0, 4.912, -5.585], [2.234, 9.564, -5.585], [-4.468, 6.376, -3.351], [-2.234, 7.841, -3.351], [0.0, 6.376, -3.351], [2.234, 7.841, -3.351], [0.0, 11.288, -1.117], [2.234, 3.188, -1.117], [0.0, 4.912, -1.117], [2.234, 9.564, -1.117], [-4.468, 6.376, 1.117], [-2.234, 7.841, 1.117], [0.0, 6.376, 1.117], [2.234, 7.841, 1.117], [0.0, 11.288, 3.351], [2.234, 3.188, 3.351], [0.0, 4.912, 3.351], [2.234, 9.564, 3.351], [-4.468, 6.376, 5.585], [-2.234, 7.841, 5.585], [0.0, 6.376, 5.585], [2.234, 7.841, 5.585], [-0.079, 11.292, 7.85], [2.203, 3.191, 7.732], [0.084, 4.984, 7.789], [2.276, 9.672, 7.759], [2.041, 8.06, 10.279], [1.095, 2.071, 10.306], [3.813, 5.82, 10.364], [0.904, 5.247, 10.5], [-2.059, 5.29, 10.584], [-0.632, 9.648, 12.246], [-0.613, 1.264, 12.353], [-2.213, 7.46, 12.496], [-2.085, 3.321, 12.513], [2.348, 5.54, 12.551], [0.81, 3.41, 12.534], [0.912, 7.446, 12.556], [-0.579, 5.44, 12.624], [-3.623, 5.529, 12.603], [-0.63, 3.303, 14.342], [0.944, 9.709, 14.401], [-3.595, 7.596, 14.36], [-2.169, 9.71, 14.406], [2.355, 7.582, 14.39], [-0.63, 7.587, 14.391], [-0.627, 11.852, 14.389], [-2.091, 5.441, 14.452], [0.898, 5.454, 14.444], [-0.625, 9.722, 16.318], [-2.111, 7.585, 16.304], [-3.592, 5.468, 16.326], [2.363, 5.466, 16.325], [0.874, 3.322, 16.305], [-0.623, 1.218, 16.297], [0.874, 7.582, 16.31], [-0.62, 5.449, 16.31], [-2.117, 3.316, 16.306], [-2.102, 9.707, 18.204], [-3.604, 7.584, 18.209], [-0.609, 11.839, 18.21], [0.882, 5.457, 18.202], [-0.62, 3.344, 18.217], [2.363, 7.586, 18.21], [-0.627, 7.578, 18.19], [-2.112, 5.456, 18.204], [0.87, 9.707, 18.199], [0.86, 3.331, 20.09], [-0.611, 1.22, 20.087], [2.356, 5.457, 20.094], [-0.62, 5.466, 20.111], [-2.103, 3.339, 20.089], [0.879, 7.576, 20.099], [-2.116, 7.584, 20.095], [-3.59, 5.456, 20.101], [-0.632, 9.694, 20.096]]}}, {"contact_face": "(100)", "contact_strains_percent": [5.9, 0.8], "area_angstrom2": 85.5, "formula": "Cd15Cr87Te38Zn17", "electron_barrier_eV": 0.52, "hole_barrier_eV": 0.95, "interface_energy_J_per_m2": 2.04, "rough_electron_barriers_at_the_semiconductors_upper_and_lower_faces_from_the_field_in_its_middle_eV": [0.29, 0.76], "depth_of_the_deepest_atom_whose_bonding_differs_from_the_bulks_angstrom": 4.8, "k_mesh": [4, 2, 1], "largest_force_eV_per_angstrom": 0.081, "relaxation_settled": true, "thickest_mixed_layer_angstrom": 0.0, "contact_atoms": 87, "contact_atoms_over_3.6_angstrom_from_the_semiconductors": 51, "structure_from_the_learned_potential": {"lattice_angstrom": [[0.0, 6.376, 0.0], [-13.403, 0.0, 0.0], [2.332, -0.824, 37.96]], "species": ["Cr", "Cr", "Cr", "Cr", "Cr", "Cr", "Cr", "Cr", "Cr", "Cr", "Cr", "Cr", "Cr", "Cr", "Cr", "Cr", "Cr", "Cr", "Cr", "Cr", "Cr", "Cr", "Cr", "Cr", "Cr", "Cr", "Cr", "Zn", "Zn", "Te", "Te", "Zn", "Te", "Te", "Te", "Te", "Te", "Cd", "Cd", "Cd", "Zn", "Te", "Zn", "Te", "Zn", "Te", "Te", "Cd", "Te", "Cd", "Te", "Cd", "Zn", "Te", "Zn", "Te", "Zn", "Te", "Te", "Cd", "Te", "Cd", "Te", "Cd", "Zn", "Te", "Zn", "Te", "Zn", "Te", "Te", "Cd", "Te", "Cd", "Te", "Cd", "Zn", "Te", "Zn", "Te", "Zn", "Te", "Te", "Cd", "Te", "Cd", "Te", "Cd", "Zn", "Te", "Te", "Te", "Te", "Te", "Te", "Te", "Zn", "Cr", "Cr", "Cr", "Cr", "Cr", "Cr", "Cr", "Cr", "Cr", "Cr", "Cr", "Cr", "Cr", "Cr", "Cr", "Cr", "Cr", "Cr", "Cr", "Cr", "Cr", "Cr", "Cr", "Cr", "Cr", "Cr", "Cr", "Cr", "Cr", "Cr", "Cr", "Cr", "Cr", "Cr", "Cr", "Cr", "Cr", "Cr", "Cr", "Cr", "Cr", "Cr", "Cr", "Cr", "Cr", "Cr", "Cr", "Cr", "Cr", "Cr", "Cr", "Cr", "Cr", "Cr", "Cr", "Cr", "Cr", "Cr", "Cr", "Cr"], "cartesian_positions_angstrom": [[-2.408, 5.947, -16.954], [-3.748, 2.131, -16.946], [-11.775, 4.688, -16.939], [-1.045, 3.412, -16.937], [-13.13, 0.837, -16.932], [-6.435, 0.846, -16.917], [-7.78, 3.406, -16.918], [-5.084, 4.671, -16.891], [-10.459, 2.129, -16.878], [-9.135, 5.951, -16.856], [-7.086, 5.32, -15.55], [-9.812, 4.014, -15.545], [-1.725, 1.485, -15.544], [-5.784, 2.719, -15.492], [-11.24, 0.235, -15.508], [-12.465, 2.787, -15.501], [-8.389, 1.542, -15.489], [-4.351, 0.258, -15.478], [-3.039, 4.015, -15.472], [-0.444, 5.302, -15.423], [-11.776, 4.752, -14.339], [-2.49, 5.941, -14.279], [-7.652, 3.476, -14.251], [-6.58, 0.814, -14.224], [-13.228, 0.901, -14.227], [-3.737, 2.124, -14.224], [-1.122, 3.26, -14.175], [-9.136, 5.802, -14.079], [-5.08, 4.756, -14.033], [-8.896, 1.632, -12.813], [-12.001, 2.688, -12.8], [-0.397, 5.291, -12.647], [-5.654, 2.619, -12.49], [-1.972, 1.446, -12.348], [-8.917, 5.015, -10.209], [-4.394, 5.152, -10.104], [-0.069, 4.912, -9.99], [-2.372, 3.258, -9.882], [-11.109, 3.379, -9.818], [-6.622, 3.517, -9.695], [-8.932, -0.088, -7.89], [-11.161, 1.429, -7.836], [-4.46, -0.017, -7.796], [-6.709, 1.447, -7.827], [-13.424, 0.039, -7.789], [-2.244, 1.461, -7.774], [-8.936, 4.912, -5.585], [-11.169, 3.188, -5.585], [-4.468, 4.912, -5.585], [-6.702, 3.188, -5.585], [-13.403, 4.912, -5.585], [-2.234, 3.188, -5.585], [-8.936, 0.0, -3.351], [-11.169, 1.464, -3.351], [-4.468, 0.0, -3.351], [-6.702, 1.464, -3.351], [-13.403, 0.0, -3.351], [-2.234, 1.464, -3.351], [-8.936, 4.912, -1.117], [-11.169, 3.188, -1.117], [-4.468, 4.912, -1.117], [-6.702, 3.188, -1.117], [-13.403, 4.912, -1.117], [-2.234, 3.188, -1.117], [-8.936, 0.0, 1.117], [-11.169, 1.464, 1.117], [-4.468, 0.0, 1.117], [-6.702, 1.464, 1.117], [-13.403, 0.0, 1.117], [-2.234, 1.464, 1.117], [-8.936, 4.912, 3.351], [-11.169, 3.188, 3.351], [-4.468, 4.912, 3.351], [-6.702, 3.188, 3.351], [-13.403, 4.912, 3.351], [-2.234, 3.188, 3.351], [-8.936, 0.0, 5.585], [-11.169, 1.464, 5.585], [-4.468, 0.0, 5.585], [-6.702, 1.464, 5.585], [-13.403, 0.0, 5.585], [-2.234, 1.464, 5.585], [-8.957, 5.147, 7.939], [-10.88, 3.16, 7.785], [-4.432, 5.06, 7.88], [-6.708, 3.555, 7.462], [-13.395, 4.557, 7.411], [-2.464, 3.1, 7.871], [-13.352, 6.037, 9.451], [-13.585, 2.047, 10.246], [-7.206, 3.424, 10.808], [-10.167, 1.706, 10.755], [-6.098, 0.369, 10.873], [-3.472, 2.289, 10.919], [-11.563, 4.709, 11.021], [-2.129, 5.518, 11.027], [-8.745, 5.739, 11.238], [-12.13, 2.505, 12.52], [-1.46, 1.372, 12.542], [-9.471, 3.644, 12.545], [-8.022, 1.486, 12.558], [-5.52, 2.475, 12.628], [-4.065, 0.144, 12.608], [-13.516, 5.138, 12.752], [-6.717, 5.097, 12.776], [-10.766, 0.062, 12.773], [-2.804, 3.851, 12.841], [-12.8, 0.688, 13.934], [-0.748, 3.209, 13.952], [-11.469, 4.479, 13.954], [-2.076, 5.802, 13.991], [-4.768, 4.496, 13.993], [-8.782, 5.77, 13.96], [-10.128, 1.955, 13.988], [-3.434, 1.936, 14.013], [-6.097, 0.663, 14.006], [-7.454, 3.204, 14.016], [-9.462, 3.863, 15.371], [-8.12, 1.292, 15.388], [-12.143, 2.582, 15.379], [-1.409, 1.307, 15.396], [-4.096, 0.027, 15.417], [-5.436, 2.583, 15.43], [-13.475, 5.13, 15.427], [-6.784, 5.13, 15.462], [-10.795, 0.024, 15.438], [-2.757, 3.857, 15.478], [-7.447, 3.22, 16.814], [-6.109, 0.662, 16.819], [-4.765, 4.494, 16.811], [-10.132, 1.94, 16.801], [-8.791, 5.766, 16.792], [-0.745, 3.216, 16.791], [-12.809, 0.668, 16.78], [-11.469, 4.494, 16.798], [-3.426, 1.942, 16.825], [-2.084, 5.768, 16.813], [-9.455, 3.853, 18.218], [-8.118, 1.302, 18.235], [-6.782, 5.134, 18.255], [-12.138, 2.579, 18.21], [-10.794, 0.032, 18.221], [-2.756, 3.854, 18.247], [-1.416, 1.304, 18.222], [-13.48, 5.128, 18.216], [-5.441, 2.581, 18.245], [-4.1, 0.027, 18.24], [-11.464, 4.49, 19.656], [-10.125, 1.939, 19.635], [-8.789, 5.767, 19.635], [-0.746, 3.222, 19.64], [-12.814, 0.662, 19.621], [-4.773, 4.491, 19.637], [-3.421, 1.947, 19.659], [-2.092, 5.76, 19.651], [-7.449, 3.214, 19.64], [-6.115, 0.667, 19.651]]}, "structure_relaxed_in_r2scan": {"lattice_angstrom": [[0.0, 6.376, 0.0], [-13.403, 0.0, 0.0], [2.353, -0.762, 37.896]], "species": ["Cr", "Cr", "Cr", "Cr", "Cr", "Cr", "Cr", "Cr", "Cr", "Cr", "Cr", "Cr", "Cr", "Cr", "Cr", "Cr", "Cr", "Cr", "Cr", "Cr", "Cr", "Cr", "Cr", "Cr", "Cr", "Cr", "Cr", "Zn", "Zn", "Te", "Te", "Zn", "Te", "Te", "Te", "Te", "Te", "Cd", "Cd", "Cd", "Zn", "Te", "Zn", "Te", "Zn", "Te", "Te", "Cd", "Te", "Cd", "Te", "Cd", "Zn", "Te", "Zn", "Te", "Zn", "Te", "Te", "Cd", "Te", "Cd", "Te", "Cd", "Zn", "Te", "Zn", "Te", "Zn", "Te", "Te", "Cd", "Te", "Cd", "Te", "Cd", "Zn", "Te", "Zn", "Te", "Zn", "Te", "Te", "Cd", "Te", "Cd", "Te", "Cd", "Zn", "Te", "Te", "Te", "Te", "Te", "Te", "Te", "Zn", "Cr", "Cr", "Cr", "Cr", "Cr", "Cr", "Cr", "Cr", "Cr", "Cr", "Cr", "Cr", "Cr", "Cr", "Cr", "Cr", "Cr", "Cr", "Cr", "Cr", "Cr", "Cr", "Cr", "Cr", "Cr", "Cr", "Cr", "Cr", "Cr", "Cr", "Cr", "Cr", "Cr", "Cr", "Cr", "Cr", "Cr", "Cr", "Cr", "Cr", "Cr", "Cr", "Cr", "Cr", "Cr", "Cr", "Cr", "Cr", "Cr", "Cr", "Cr", "Cr", "Cr", "Cr", "Cr", "Cr", "Cr", "Cr", "Cr", "Cr"], "cartesian_positions_angstrom": [[-2.434, 5.871, -16.979], [-3.756, 2.054, -16.98], [-11.804, 4.64, -16.96], [-1.078, 3.331, -16.953], [-13.124, 0.766, -16.967], [-6.456, 0.805, -16.946], [-7.84, 3.314, -16.937], [-5.109, 4.607, -16.906], [-10.494, 2.068, -16.903], [-9.156, 5.872, -16.866], [-7.077, 5.278, -15.584], [-9.829, 3.922, -15.57], [-1.745, 1.408, -15.525], [-5.775, 2.683, -15.519], [-11.245, 0.154, -15.575], [-12.488, 2.721, -15.537], [-8.419, 1.448, -15.554], [-4.36, 0.2, -15.525], [-3.068, 3.946, -15.525], [-0.471, 5.237, -15.474], [-11.874, 4.649, -14.347], [-2.438, 5.918, -14.286], [-7.572, 3.396, -14.322], [-6.624, 0.772, -14.255], [-13.318, 0.807, -14.281], [-3.746, 2.096, -14.285], [-1.11, 3.253, -14.204], [-9.127, 5.688, -14.067], [-5.092, 4.731, -14.027], [-8.855, 1.567, -12.867], [-12.088, 2.599, -12.815], [-0.46, 5.213, -12.629], [-5.629, 2.559, -12.513], [-2.031, 1.482, -12.402], [-8.903, 5.0, -10.191], [-4.392, 5.184, -10.129], [-0.015, 4.985, -9.981], [-2.318, 3.365, -9.868], [-11.111, 3.406, -9.803], [-6.598, 3.528, -9.71], [-8.914, -0.089, -7.904], [-11.141, 1.442, -7.833], [-4.446, -0.011, -7.815], [-6.694, 1.458, -7.833], [-13.418, 0.073, -7.77], [-2.239, 1.496, -7.799], [-8.936, 4.912, -5.585], [-11.169, 3.188, -5.585], [-4.468, 4.912, -5.585], [-6.702, 3.188, -5.585], [-13.403, 4.912, -5.585], [-2.234, 3.188, -5.585], [-8.936, 0.0, -3.351], [-11.169, 1.464, -3.351], [-4.468, 0.0, -3.351], [-6.702, 1.464, -3.351], [-13.403, 0.0, -3.351], [-2.234, 1.464, -3.351], [-8.936, 4.912, -1.117], [-11.169, 3.188, -1.117], [-4.468, 4.912, -1.117], [-6.702, 3.188, -1.117], [-13.403, 4.912, -1.117], [-2.234, 3.188, -1.117], [-8.936, 0.0, 1.117], [-11.169, 1.464, 1.117], [-4.468, 0.0, 1.117], [-6.702, 1.464, 1.117], [-13.403, 0.0, 1.117], [-2.234, 1.464, 1.117], [-8.936, 4.912, 3.351], [-11.169, 3.188, 3.351], [-4.468, 4.912, 3.351], [-6.702, 3.188, 3.351], [-13.403, 4.912, 3.351], [-2.234, 3.188, 3.351], [-8.936, 0.0, 5.585], [-11.169, 1.464, 5.585], [-4.468, 0.0, 5.585], [-6.702, 1.464, 5.585], [-13.403, 0.0, 5.585], [-2.234, 1.464, 5.585], [-8.934, 5.163, 7.95], [-10.922, 3.243, 7.752], [-4.434, 5.042, 7.871], [-6.711, 3.543, 7.471], [-13.414, 4.598, 7.422], [-2.438, 3.105, 7.881], [-13.387, 6.095, 9.451], [-13.611, 2.063, 10.316], [-7.246, 3.37, 10.898], [-10.191, 1.705, 10.867], [-6.059, 0.356, 10.942], [-3.469, 2.295, 11.003], [-11.603, 4.714, 11.02], [-2.116, 5.48, 11.042], [-8.767, 5.721, 11.236], [-12.117, 2.551, 12.587], [-1.473, 1.319, 12.616], [-9.513, 3.689, 12.597], [-8.05, 1.408, 12.616], [-5.5, 2.504, 12.693], [-4.031, 0.116, 12.676], [-13.516, 5.139, 12.799], [-6.756, 5.092, 12.792], [-10.778, 0.02, 12.797], [-2.795, 3.864, 12.881], [-12.802, 0.654, 13.979], [-0.767, 3.226, 13.987], [-11.48, 4.453, 13.938], [-2.075, 5.812, 13.972], [-4.785, 4.488, 14.022], [-8.777, 5.754, 13.971], [-10.133, 1.944, 13.956], [-3.435, 1.918, 13.983], [-6.092, 0.668, 13.952], [-7.481, 3.186, 13.969], [-9.458, 3.848, 15.388], [-8.122, 1.287, 15.397], [-12.151, 2.576, 15.391], [-1.411, 1.3, 15.409], [-4.108, 0.019, 15.427], [-5.452, 2.563, 15.422], [-13.48, 5.126, 15.437], [-6.784, 5.116, 15.452], [-10.797, 0.016, 15.434], [-2.77, 3.854, 15.474], [-7.451, 3.208, 16.766], [-6.114, 0.65, 16.756], [-4.773, 4.488, 16.782], [-10.131, 1.929, 16.753], [-8.797, 5.753, 16.756], [-0.745, 3.212, 16.777], [-12.803, 0.665, 16.775], [-11.47, 4.484, 16.757], [-3.434, 1.94, 16.778], [-2.085, 5.766, 16.774], [-9.465, 3.855, 18.164], [-8.126, 1.303, 18.188], [-6.785, 5.119, 18.218], [-12.14, 2.571, 18.17], [-10.801, 0.027, 18.174], [-2.753, 3.85, 18.212], [-1.423, 1.297, 18.176], [-13.474, 5.127, 18.173], [-5.439, 2.57, 18.188], [-4.109, 0.02, 18.19], [-11.46, 4.486, 19.583], [-10.124, 1.925, 19.566], [-8.795, 5.754, 19.544], [-0.733, 3.224, 19.568], [-12.816, 0.665, 19.581], [-4.788, 4.477, 19.557], [-3.421, 1.939, 19.586], [-2.094, 5.76, 19.574], [-7.462, 3.211, 19.558], [-6.098, 0.668, 19.558]]}}], "notes_on_the_results": {"notes": ["in cells 2, 3 and 4 the two interfaces together are rich in the semiconductor's anions, as the search could choose among a face's endings and add atoms; a real contact with fewer to draw on could have another barrier", "at electron barriers under 0.16 eV the Fermi level is inside r²SCAN's own conduction band, whose electrons may hold the barrier up", "the search could add or remove atoms at the chemical potentials given, as if from a reservoir, and the interface energy includes what that gained; had the two crystals been their only source, with pure elements left over or the alloy's proportions shifted, the same cells would give 2.30 J/m², or less if those elements reacted in turn"]}, "run_times": ["structure search with the learned potential PET-MAD, 5 runs (108 to 230 atoms): 614 to 1,772 s each on 16 vCPUs (AMD EPYC, Intel Xeon).", "r²SCAN relaxation in our DFT code, 2 runs (192 to 230 atoms): 426 to 721 s each on 60 vCPUs (Intel Xeon).", "r²SCAN single point in our DFT code (230 atoms): 2,174 s on 60 vCPUs (Intel Xeon).", "r²SCAN single point in our DFT code (192 atoms): 213 s on 60 vCPUs (AMD EPYC).", "r²SCAN relaxation in our DFT code, 2 runs (108 to 157 atoms): 235 to 928 s each on 16 vCPUs (AMD EPYC).", "r²SCAN single point in our DFT code, 2 runs (108 to 157 atoms): 263 to 305 s each on 16 vCPUs (AMD EPYC)."]}